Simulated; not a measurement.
{"formula": "Zn2PN3", "space_group": "Cmc2_1", "property": "piezoelectric response", "method": {"name": "r²SCAN, from the Berry phases and stresses of strained cells, the Born charges and the vibrations at Γ, at 0 K", "program": "dft", "known_error": "In our tests of r²SCAN on three crystals like wurtzite, d₃₃ was 2 to 20% from the measured one, and a soft crystal's coefficients, or those whose electrons' and atoms' parts largely cancel, can be much further off."}, "notes": ["The coefficients are the independent ones of one domain, in Voigt's notation, with x along a and y in the plane of a and b. e is for a held strain, and d for a free crystal.", "The remaining notes are on the crystal's structure and ground state.", "The gap in r²SCAN is typically 20 to 30% too narrow, by our tests."], "values": {"largest_longitudinal_e_C_per_m2": 0.96, "largest_longitudinal_d_pC_per_N": 3.4, "largest_shear_d_pC_per_N": 4.3, "size_of_hydrostatic_d_pC_per_N": 0.7, "largest_longitudinal_g_mV_m_per_N": 32.1, "largest_thickness_coupling_k2_percent": 2.4, "largest_shear_thickness_coupling_k2_percent": 2.1, "largest_clamped_film_e31f_C_per_m2": 0.63, "largest_harvesting_figure_GPa": 4.3, "e_C_per_m2": {"e15": -0.32, "e24": -0.16, "e31": -0.27, "e32": -0.25, "e33": 0.96}, "d_pC_per_N": {"d15": -3.5, "d24": -1.5, "d31": -1.2, "d32": -1.4, "d33": 3.4}, "elastic_constants_GPa": {"C11": 347, "C12": 133, "C13": 105, "C22": 335, "C23": 117, "C33": 373, "C44": 107, "C55": 91.3, "C66": 95.3}}, "structure": {"cell": {"a": 9.329, "b": 5.448, "c": 4.931}, "sites": [["Zn", "8b", 0.1649, 0.1593, 0], ["P", "4a", 0, 0.3401, 0.4871], ["N", "4a", 0, 0.3811, 0.8335], ["N", "8b", 0.1445, 0.1958, 0.4043]], "relaxed_in": "r²SCAN", "starting_structure": "a calculated one from the Materials Project"}, "ground_state": {"method": "r²SCAN", "program": "dft", "energy_above_hull_meV_per_atom": 0, "magnetic_order": "none"}, "notes_on_the_results": {"notes": ["The longitudinal e is largest in size along c, at +0.96 C/m². Of that, −0.86 comes from the electrons with the atoms held, and +1.82 from the atoms' shifts, to which the vibration at 264 cm⁻¹ (40% P, 34% Zn and 27% N, by kinetic energy) gives +1.03.", "A plate's most nearly longitudinal thickness vibration has a coupling k² of up to 2.4%, with the plate's normal along c. Along it, the static permittivity with the cell held is 11.4, and the stiffness against stretching is 373 GPa. A shear thickness vibration's k² is up to 2.1%, with the normal along (x, y, z) = (0.55, 0.00, 0.83).", "In a film that its substrate holds in the plane, the transverse coefficient e₃₁,f, which is the charge on its faces for a stretch in the plane, is up to 0.63 C/m² in size, with the film's normal along (x, y, z) = (0.88, 0.00, 0.47). The harvesting figure e₃₁,f²/ε is up to 4.3 GPa, with the normal along (x, y, z) = (0.89, 0.00, 0.46), where the film's relative permittivity is 10.4.", "In size, the largest longitudinal d is 3.4 pC/N, along c. The largest voltage coefficient g of a plate with electrodes on its faces, which is d over the free crystal's permittivity, both along its normal, is 32.1 mV m/N, along c. The largest shear coefficient of any cut is 4.3 pC/N in size, with the field along (x, y, z) = (0.51, 0.00, 0.86), and the shear in a plane that contains the field. The hydrostatic coefficient, which is the polarisation that an equal pressure on all sides gives, is 0.7 pC/N in size. For a field along the polar axis, in whichever sense gives the larger result, the least of the three principal strain coefficients is −1.4 pC/N."]}, "run_times": {"this_property": ["r²SCAN DFPT Γ-point phonons, permittivity and Born charges with their ground state (12 atoms, 72 k-points, 288-point k-mesh for the field's response in a reduced basis): 2.0 min on 16 vCPUs (AMD EPYC).", "r²SCAN single point with Berry-phase polarisation, 7 runs (12 atoms, 5×5×5 k-mesh): 14 to 70 s each on 4 vCPUs, summing to 4.4 min.", "Together these used 49 vCPU-minutes."]}}